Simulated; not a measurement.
{"formula": "LiTiSn(PO4)3", "space_group": "R3c", "property": "orbital make-up of the electronic states", "method": {"name": "r²SCAN, with Löwdin's projections of the states", "program": "our DFT code", "known_error": "In our tests on 61 crystals, our DFT code and VASP agreed within 0.05 eV on a centre and 1 point on a share nine times in ten, but another choice of orbitals often changes a share by 10 to 60% of itself, and typically moves a centre by 0.1 eV, or by 0.3 for an early metal's d and 0.7 for a metal's p."}, "notes": ["Our DFT code projects the states on free atoms' orbitals, made orthogonal by Löwdin's method, and our own script averages over energy, so counts and shares are approximate.", "A shell's centre is the mean energy of the middle 80% of its filled states, over all its element's atoms, and its marks are the means around their 10% and 90% points. Its count includes its share of the bonds, so a formally empty shell has one too.", "What a shell has below the lowest energy that is counted, as in the 2s bands of N, O and F, is left out, so its count can be short.", "Energies are from the valence-band top, and states are counted down to −12 eV, or −17 for Sn 5s. A shell may have gaps between its marks, so its centre is a mean and needn't be a level. Weight in a distant band can pull a mark far out, and the centre too.", "The shares of the highest filled and the lowest empty state are means over any states that are degenerate with them. Those within 0.3 eV can differ, since a flatter band nearby can outweigh that state.", "The rest of the states lies in shells that aren't named, such as most elements' outer s, or in no orbital, as between the atoms. Most metals' empty p shells aren't projected on, so their neighbours' counts and shares take in part of that weight.", "These states are calculated without spin–orbit coupling, which would split Sn 5p.", "The remaining notes are on the crystal's structure and ground state.", "In a wide-gap oxide of Ti, V, Nb, Ta, Mo or W, the gap in r²SCAN is typically 0 to 15% below the measured edge of absorption, by our tests."], "values": {"filled_shells": {"Ti 3d": {"electrons_per_atom": 1.9, "centre_eV": -3.98, "lower_mark_eV": -7.2, "upper_mark_eV": -1.3}, "Sn 5s": {"electrons_per_atom": 0.6, "centre_eV": -8.72, "lower_mark_eV": -10.0, "upper_mark_eV": -4.4}, "Sn 5p": {"electrons_per_atom": 0.9, "centre_eV": -6.04, "lower_mark_eV": -8.5, "upper_mark_eV": -2.6}, "P 3p": {"electrons_per_atom": 1.0, "centre_eV": -5.28, "lower_mark_eV": -6.8, "upper_mark_eV": -2.6}, "O 2p": {"electrons_per_atom": 5.0, "centre_eV": -2.96, "lower_mark_eV": -6.8, "upper_mark_eV": -0.7}}, "shares_within_0.3_eV_of_the_valence_band_top_percent": {"O 2p": 99, "the rest": 1}, "shares_within_0.3_eV_of_the_conduction_band_bottom_percent": {"Ti 3d": 81, "O 2p": 14, "P 3p": 2, "the rest": 3}, "shares_of_the_highest_filled_state_percent": {"O 2p": 99, "the rest": 1}, "shares_of_the_lowest_empty_state_percent": {"Ti 3d": 83, "O 2p": 12, "P 3p": 1, "the rest": 5}}, "structure": {"cell": {"a": 8.62, "c": 21.087}, "sites": [["Li", "6a", 0, 0, 0.0039], ["Ti", "6a", 0, 0, 0.1404], ["Sn", "6a", 0, 0, 0.3567], ["P", "18b", 0.0051, 0.2956, 0.2477], ["O", "18b", 0.0056, 0.1896, 0.189], ["O", "18b", 0.0173, 0.1889, 0.9185], ["O", "18b", 0.1336, 0.4701, 0.975], ["O", "18b", 0.1734, 0.4816, 0.2445]], "relaxed_in": "r²SCAN", "starting_structure": "a calculated one from the Materials Project"}, "ground_state": {"method": "r²SCAN", "program": "our DFT code", "energy_above_hull_meV_per_atom": 7, "magnetic_order": "none"}, "run_times": {"this_property": ["Our DFT code, r²SCAN single point with density of states (36 atoms, 4×4×4 k-mesh, 8×8×8 k-mesh for the density of states): 3.1 min on 16 vCPUs (Intel Xeon)."]}}